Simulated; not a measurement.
{"fragment": "CCCCHO", "formula": "C4HO", "face": "Mo(110)", "about": "Part of a network of reactions for the thermal atomic layer deposition of Mo on itself. The slab was cut from the crystal at rev-vdW-DF2's lattice (a = 3.149 Å), and is 6.7 Å thick, with its lowest 50% of atoms held. In rev-vdW-DF2's tests of this slab with Cl, CO and an adatom, a finer k-mesh than the energies' moved an energy of adsorption by up to 0.03 eV (1.5%), a wider cell (where the site was the same) by 0.02 eV (0.8%), and more held layers by 0.02 eV (0.9%), where the percentages are of those energies' mean size. ", "method": "Plane-wave PAW DFT. rev-vdW-DF2 made the structures and vibrations, from starts that learned potentials proposed, and r²SCAN+rVV10, optB88-vdW and RPBE are single points on those structures. optB88-vdW is close kin to rev-vdW-DF2, so their agreement shows little, and RPBE has no dispersion, so it binds large fragments too weakly. A star marks what is adsorbed. Each fragment is alone in its cell on a clean face, where a film that grows is crowded and rough. Energies are electronic, with no zero-point energy unless they say so. The slab is Mo64, with its lowest 32 atoms held, in a cell of 1.12 nm² by 22.5 Å, with a dipole correction. Its k-mesh is 2×2 shifted for structures and 3×3 for energies, which are extrapolated from a Gaussian smearing of 0.2 eV. Each energy had a search for lower electronic states. rev-vdW-DF2's also tested for a magnet, and the other methods have spin only where it found one. Free molecules and solids were relaxed in rev-vdW-DF2 too, in cells and meshes of their own, and each method has one cutoff for them and the slab. Atoms count as bonded within 1.22 times the sum of their covalent radii plus 0.1 Å, and hollows of different stacking aren't told apart. Wavenumbers are with the slab held still, so by the reduced mass the stretch of a bond to one of its atoms is too low, by up to about half where that atom is much the lighter.", "search": "The learned potential PET-MAD relaxed 112 starts, which were made by docking it at random sites. It then tried 96 changes to the lowest. Another learned potential relaxed 144 more starts. DFT relaxed 3 of the proposed structures.", "known_errors": ["Against 9 binding energies of H, O and small molecules on Ru, Rh and Ir, derived from measurements, the mean absolute error was 0.33 eV (29% of the mean size) in rev-vdW-DF2, 0.49 (43%) in r²SCAN+rVV10, 0.33 (29%) in optB88-vdW and 0.29 (25%) in RPBE. In rev-vdW-DF2, all of them were too strong. RPBE's error is mostly that of NH₃ and two alkanes, which it binds too weakly or not at all. In rev-vdW-DF2, 7 differences between them of over 0.2 eV (0.61 on average) were 25% off, and 100% had the right sign. So rev-vdW-DF2 missed our pass mark (0.2 eV and 25%, with differences under 50% off and 85% right in sign). Trends between faces are barely tested. No measured case had a halogen, a precursor or a large ligand, or was on Mo or a compound.", "A random 75 early fragments were searched again, about three times as hard and from another seed. In rev-vdW-DF2 that found a state over 0.1 eV lower (3% of a mean formation energy) in 6 of them, by at most 0.8 eV. The larger ones among them had had about 50 to 65 starts on PET-MAD, where later ones have 112."], "formation_energy_eV": {"reaction": "4 CH4(g) + H2O(g) → CCCCHO* + 8.5 H2(g)", "rev-vdW-DF2": 3.4, "r²SCAN+rVV10": 3.82, "optB88-vdW": 3.46, "RPBE": 5.08, "range": "1.68 eV, 43% of their mean size (0.42 eV without RPBE)", "signs": "agree"}, "in_rev-vdW-DF2": {"bonded": "C to 3 Mo (×2); C to 2 Mo (×2); O to 2 Mo", "bonds_to_the_slab_Å": {"C1–Mo(s)": [2.02, 2.17, 2.25], "C2–Mo(s)": [2.26, 2.31, 2.32], "C3–Mo(s)": [2.2, 2.25], "C4–Mo(s)": [2.46, 2.66], "O6–Mo(s)": [2.11, 2.22]}, "own_bonds_Å": {"C1–C2": 1.38, "C2–C3": 1.41, "C3–C4": 1.4, "C4–H5": 1.09, "C4–O6": 1.38}, "bader_charge_e": -2.22, "bader_charges_e": {"C1": -0.72, "C2": -0.45, "C3": -0.42, "C4": 0.39, "H5": 0.08, "O6": -1.1}, "work_function_eV": {"clean": 4.84, "with_it": 4.75}, "d_band_centre_of_the_bonded_atoms_when_clean_eV": -0.21, "largest_move_of_a_slab_atom_Å": 0.16, "wavenumbers_cm-1": "200 233 290 317 350 398 435 458 512 542 589 766 924 1049 1219 1332 1463 3048", "poses_and_their_eV_above_it_on_the_structures_mesh": [["C to 3 Mo (×2); C to 2 Mo (×2); O to 2 Mo", 0.0], ["C to 3 Mo (×2); C to 2 Mo (×2); O to 2 Mo", 0.26], ["C to 3 Mo (×3); C to 1 Mo; O to 2 Mo", 0.27]], "structure_Å": "C1 0.00 0.00 1.36; C2 1.05 -0.86 1.58; C3 1.10 -2.27 1.72; C4 2.16 -3.12 2.08; H5 2.86 -2.91 2.89; O6 2.02 -4.45 1.74; Mo(s) -1.32 0.83 0.08; Mo(s) -0.37 -1.86 0.14; Mo(s) 1.53 0.79 0.04; Mo(s) 2.52 -1.79 0.04; Mo(s) 3.35 -4.45 0.10; Mo(s) 0.55 -4.40 0.07"}, "run_times": ["a search for a fragment's poses with the learned potential PET-MAD (70 atoms): 436 s on 16 vCPUs (AMD EPYC).", "relaxations with a learned potential, and not DFT (70 atoms): 24 s on one shared H100.", "rev-vdW-DF2 relaxation of a slab, 4 runs (64 to 70 atoms): 29 to 103 s each on 16 vCPUs (AMD EPYC).", "rev-vdW-DF2 single point on a slab, with a search for lower electronic states, 3 runs (64 to 70 atoms): 19 to 341 s each on 16 vCPUs (AMD EPYC).", "r²SCAN+rVV10 single point on a slab, with a search for lower electronic states, 2 runs (64 to 70 atoms): 123 to 178 s each on 16 vCPUs (AMD EPYC).", "optB88-vdW single point on a slab, with a search for lower electronic states, 2 runs (64 to 70 atoms): 37 to 84 s each on 16 vCPUs (AMD EPYC).", "RPBE single point on a slab, with a search for lower electronic states, 2 runs (64 to 70 atoms): 32 to 54 s each on 16 vCPUs (AMD EPYC).", "rev-vdW-DF2 force constants of an adsorbate by finite differences in the DFT code (70 atoms): 723 s on 16 vCPUs (AMD EPYC)."]}